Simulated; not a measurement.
{"formula": "CsLuNiSe3", "space_group": "P2_1/m", "property": "Bader charges", "method": {"name": "r²SCAN+rVV10, with Bader's analysis of the density", "program": "our DFT code", "known_error": "In our tests on over 100 crystals, our DFT code's and VASP's mean charges of an element differed by 0.01 e in the median, and by about 0.3 e at most, in perchlorates, where our DFT code's match a calculation with all the electrons."}, "notes": ["Sites are numbered by element in the order of the structure's list, and are given only where an element's atoms differ by 0.05 e or more.", "A Bader charge is not an oxidation state: in a salt it's usually smaller, and in an alloy it also counts how the atoms share the space.", "Our own script averages the atoms' charges, and gives any maximum of the density on a bond between two like atoms of a non-metal or metalloid to those atoms.", "The remaining notes are on the crystal's structure and ground state.", "r²SCAN's large moments can open a gap in a chalcogenide or pnictide of Fe, Co or Ni that is really a metal, as FeSe is, though a real gap may also be over twice as wide.", "r²SCAN+rVV10 can choose the wrong magnetic order, or give one to a crystal that really has none."], "caution": "The crystal's structure or ground state is in some doubt; see the notes after the results.", "structure": {"cell": {"a": 9.582, "b": 4.031, "c": 9.793, "beta": 112.38}, "sites": [["Cs", "2e", 0.2119, 0.25, 0.2433], ["Lu", "2e", 0.6688, 0.25, 0.1367], ["Ni", "2e", 0.0772, 0.25, 0.594], ["Se", "2e", 0.1259, 0.25, 0.8529], ["Se", "2e", 0.5214, 0.25, 0.8352], ["Se", "2e", 0.816, 0.25, 0.4528]], "relaxed_in": "r²SCAN+rVV10", "starting_structure": "a calculated one from the Open Quantum Materials Database"}, "values": {"mean_charges_e": {"Cs": 0.8, "Lu": 1.9, "Ni": 0.51, "Se": -1.07}, "charges_of_unlike_sites_e": {"Se1": -1.13, "Se2": -1.3, "Se3": -0.78}, "mean_basin_volumes_Å3": {"Cs": 36.8, "Lu": 14.4, "Ni": 13.2, "Se": 34.6}}, "ground_state": {"method": "r²SCAN+rVV10", "program": "our DFT code", "energy_above_hull_meV_per_atom": 53, "magnetic_order": "antiferromagnetic"}, "notes_on_the_results": {"notes": ["The basins leave out 4% of the cell, where the density is under 0.001 electrons per bohr³.", "The remaining notes are on the crystal's structure and ground state.", "In its magnetic order, a distortion strains the crystal by up to 0.7% and shifts atoms by up to 0.03 Å, which is averaged out in the structure that is given."]}, "run_times": {"this_property": ["Our DFT code, r²SCAN+rVV10 single point with Bader charges (24 atoms, 160 k-points, spin-polarised): 8.3 min on 16 vCPUs (Intel Xeon)."]}}